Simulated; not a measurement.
{"what": "Modifying a surface, as before an etch: added HF, on α-quartz SiO₂(0001) with 9.7 geminal silanols per nm²", "coverage": "6 HF molecules in the cell, which is 4.2 per nm², or 6/7 for each (1×1) cell of the unreconstructed face", "series": "The coverage changes, through 1, 2, 4, 6 and 8 in the cell.", "method": "Plane-wave PAW DFT in our DFT code, with a smooth cutoff centred on 570 eV, a Γ-centred 2×2 mesh, a dipole correction, and Gaussian smearing of 0.02 eV, extrapolated to zero. Slabs and gases were relaxed in r²SCAN+rVV10. RPBE, rev-vdW-DF2 and HSE06 are single points on the r²SCAN+rVV10 structures and lattice, and of those only rev-vdW-DF2 has dispersion. The cell keeps the untreated lattice, so a modified layer can be strained. Energies have no zero-point, thermal or spin–orbit terms, and none is a barrier. Each slab's energy had a search for lower electronic states, spin-polarised ones included (a lighter one in HSE06). Each gas is the lowest of a few shapes, in each functional's own lowest spin, which needn't be the measured ground state.", "starting_surface": "H₂₈O₈₄Si₃₅, over 143.6 Å². The slab was cut from the bulk crystal, with five planes of Si. Its lowest layers are held at the bulk's places, and their cut bonds are capped with OH. Its top was annealed with the learned potential PET-MAD-S 1.6, and r²SCAN+rVV10 then chose among several forms.", "search": "Basin hopping with short anneals, on the learned potentials PET-MAD-XS and PET-MAD-S (1.6), which have no spin, tried 9,449 structures, with the added atoms on the surface, in its bonds and beneath it. From the lowest, 200 more were tried on another learned potential. The lowest structures with other added elements were also tried here, first on a learned potential. The surface's own atoms could move, but none was added or lost. A structure didn't count if a molecule had come off (but for a hydride that hydrogen bonds hold), if two like added atoms had bonded, if one lay among the held atoms, or if it stood over 6 Å above the starting top. DFT calculated 20 of them and relaxed 18, with PET-MAD-S choosing the optimiser's steps. The lowest in this cell needn't be the real surface's form, nor one that it can reach.", "known_errors": "This surface's values haven't been checked against measurements. On elemental metals, r²SCAN+rVV10 overbound 14 measured adatoms by a mean 12% of their bonds (0.41 eV), and RPBE erred by 5%. Against nine measured enthalpies of reactions among main-group gases, the bare electronic energies were off by a mean 2% (0.16 eV) in r²SCAN+rVV10, 8% in RPBE, 5% in rev-vdW-DF2 and 2% in HSE06. Against four of tungsten's fluorides, which also lack spin–orbit coupling, r²SCAN+rVV10 overbound by a mean 7% (0.9 eV). Removal energies haven't been checked against measurements, and aren't etch rates. They can jump by several eV between coverages, with how well the hole heals. Of about 1,600 whose remaining atoms another calculation also reached, a fifth were over 10% lower with the rest in its lowest known form. RPBE's removal energies can be far below the others'. In one test each on Si, TiN and HfO₂, relaxing the slabs in RPBE at its own volume raised them by 1, 5 and 19% (up to 0.65 eV), which closed under a fifth of that difference. A second search, twice as hard and from another seed, ended over 0.05 eV a cell above or below the first in 3 of 78 plain overlayers, and in 33 of 76 rebuilt layers. Those 33 differed by a median 3% of the mean reaction energy (0.04 eV), and four by over 10%. On the same structures and one k-point, VASP differed from our DFT code by a mean 0.7% in both 173 reaction energies (0.01 eV) and 100 removal energies (0.03 eV). Lower structures can still have been missed. A rebuilt layer's shift of levels depends on the structure that its search ended in, which all the methods share. In 76 such layers a second search moved it by a mean 22% (0.24 eV) in r²SCAN+rVV10, and by up to 2 eV, with a change of sign. It moved 78 plain overlayers' shifts by a mean 4%, and seven of those by 0.05 to 0.5 eV.", "lowest_structure_in_r²SCAN+rVV10": "Back bonds broken in the cell: 1. Added atoms that lie beneath a neighbour, other than H on N, O or a halogen: 0. Atoms other than H, N, O, S and halogens that lie over 1.2 Å from the starting places that they best match: 1 Si (up to 1.4 Å). Still whole: 0 of the 6 HF. New bonds to the starting surface's terminal groups aren't counted, though those can take part. A structure with no broken back bond, and no added atom beneath a neighbour, is within 0.01 eV for each added atom, which is too near to rank. Formed, and still on the surface: 5 H₂O.", "reaction_energies_eV (negative is downhill)": [{"reaction": "HF(g) → HF(surface, split or whole)", "mean_from_the_starting_surface": {"r²SCAN+rVV10": -0.78, "RPBE": -0.54, "rev-vdW-DF2": -0.69, "HSE06": -0.64}, "methods_on_its_sign": "they agree", "mean_from_4_to_6_in_the_cell": {"r²SCAN+rVV10": -0.78, "RPBE": -0.53, "rev-vdW-DF2": -0.7, "HSE06": -0.62}}], "taking_off_an_atom": {"about": "The energy to take one atom of the surface into the gas, alone or with ligands from within 5 Å. PET-MAD-S ranked up to 12 unlike atoms that have enough within that reach, mostly with only their own and the nearest others, and DFT relaxed what the easiest of those left behind. That had no further search, so each value is an upper bound on its reaction's energy in this cell. A lone atom was taken from a modified site. Bonds and moves are net changes, since a like atom can drop into the hole. Only these products were tried.", "from_this_surface": [{"leaves_as": "SiF₄(g)", "its_unpaired_electrons_in_r²SCAN+rVV10": 0, "energy_eV": {"r²SCAN+rVV10": 3.58, "RPBE": 2.48, "rev-vdW-DF2": 3.16, "HSE06": 3.09}, "methods_on_the_sign": "they agree", "bonds_cut": {"Si–O": 3, "Si–F": 3}, "net_bonds_gained_by_the_rest": {"Si–O": 3}, "its_ligands": "It had 1 of its 4 ligands, and took 3 from other atoms.", "atoms_tried": 3, "largest_move_of_the_rest_Å": 5.75}, {"leaves_as": "H₂O(g)", "its_unpaired_electrons_in_r²SCAN+rVV10": 0, "energy_eV": {"r²SCAN+rVV10": 0.59, "RPBE": 0.35, "rev-vdW-DF2": 0.57, "HSE06": 0.48}, "methods_on_the_sign": "they agree", "its_ligands": "It had 2 of its 2 ligands already.", "atoms_tried": 12, "largest_move_of_the_rest_Å": 1.54}]}, "the_modified_layer": {"about": "All in r²SCAN+rVV10, as means over each group. For the surface's own atoms, two numbers are the values before and after the modification. Bonds are judged by distance. A back bond joins two of the starting surface's atoms, other than H and terminal groups, and counts as broken once it's 25% longer or another atom has gone into it. ICOHP (more negative for a stronger covalent bond, and not a bond energy) and the bond order ICOBI come from our DFT code's own, still provisional projection, and compare only between bonds of the same elements. Bader's charges are left out where their basins are in doubt. Löwdin's depend on the projection, and show only trends.", "added_atoms": [{"atoms": "6 F, bonded to 1 Si", "height_over_those_Å": 0.74, "Bader_charge_e": -0.87, "Löwdin_charge_e": -0.48, "F–Si": {"length_Å": 1.586, "ICOHP_eV": -8.88, "ICOBI": 0.65}}, {"atoms": "6 H, bonded to 1 O", "height_over_those_Å": 0.3, "Bader_charge_e": 0.61, "Löwdin_charge_e": 0.42, "H–O": {"length_Å": 0.969, "ICOHP_eV": -9.25, "ICOBI": 0.78}}], "lowest_and_highest_added_atom_over_the_starting_top_Å": [-1.46, 2.82], "mean_distance_to_the_nearest_like_added_atom_Å": {"F": 3.5, "H": 3.23}, "the_surface's_atoms": [{"atoms": "1 O, bonded to 1 H of the added atoms", "rise_Å": -0.09, "Bader_charge_e": [-1.69, -1.5], "change_of_Löwdin_charge_e": 0.06, "back_bonds_an_atom": {"before": 2.0, "kept": 1.0, "broken": 1.0}, "kept_back_bonds": {"to": "Si", "length_Å": [1.612, 1.597], "ICOHP_eV": [-9.18, -9.63], "ICOBI": [0.757, 0.838]}}, {"atoms": "5 lifted O, bonded to 1 H of the added atoms", "rise_Å": 2.09, "Bader_charge_e": [-1.49, -1.22], "change_of_Löwdin_charge_e": 0.08}, {"atoms": "6 Si, bonded to 1 F of the added atoms", "rise_Å": 0.14, "Bader_charge_e": [3.35, 3.36], "change_of_Löwdin_charge_e": 0.06, "back_bonds_an_atom": {"before": 2.0, "kept": 1.8, "broken": 0.2}, "kept_back_bonds": {"to": "O", "length_Å": [1.62, 1.61], "ICOHP_eV": [-8.92, -9.14], "ICOBI": [0.742, 0.767]}}], "broken_back_bonds_in_the_cell": 1, "held_by_hydrogen_bonds_alone": {"H₂O": 5}}, "levels_eV": {"about": "The edges are the highest filled and lowest empty levels on the mesh, from the vacuum over the top face. The whole slab's are often states of its untreated back. They are a thin slab's, which may be surface states, and aren't the bulk's ionisation energy or electron affinity.", "edges": {"r²SCAN+rVV10": {"before": {"whole_slab": [-8.36, -1.91]}, "after": {"whole_slab": [-7.78, -1.44]}}, "HSE06": {"before": {"whole_slab": [-9.29, -1.64]}, "after": {"whole_slab": [-8.7, -1.23]}}}, "rise_of_the_vacuum_level_over_the_held_atoms'_potential": {"r²SCAN+rVV10": -0.49, "RPBE": -0.47, "rev-vdW-DF2": -0.49, "HSE06": -0.47}}, "other_structures": {"others_that_r²SCAN+rVV10_relaxed_to_within_0.01_to_0.2_eV_a_cell": 8, "some_with_other_sites_or_bonds (which needn't be the next lowest)": [{"r²SCAN+rVV10_energy_above_this_one_eV_a_cell": 0.07, "added_atoms": "6 F bonded to 1 Si; 6 H bonded to 1 O. Broken bonds of the surface's own: 0."}]}, "structure": {"about": "Relaxed in r²SCAN+rVV10, in Cartesian Å, and without its 77 deepest atoms.", "cell": [[12.878, 0.0, 0.0], [-6.439, 11.153, 0.0], [0.0, 0.0, 29.0]], "added": ["H 8.79 2.27 14.11", "H 3.24 8.23 13.98", "H 1.78 10.13 13.27", "H -0.04 7.56 12.80", "H 7.85 5.25 12.40", "F -0.50 2.20 12.26", "F 0.92 4.68 11.47", "F 5.41 6.10 11.14", "F 10.38 4.19 10.82", "F 6.71 1.02 10.71", "F 1.32 7.36 10.57", "H 9.54 1.02 9.83"], "others": ["O 0.55 6.96 13.28", "O 8.46 2.21 13.21", "H 1.95 7.80 13.21", "O 0.96 10.64 13.21", "O 2.74 8.42 13.18", "H 7.64 0.42 13.05", "H 8.04 3.11 13.03", "O 7.34 4.53 12.83", "H 0.62 6.19 12.69", "H 6.52 4.44 12.34", "H 9.51 1.73 12.13", "H 0.15 9.87 12.11", "H 3.77 8.41 11.88", "O 5.75 10.89 11.73", "H -5.45 11.00 11.66", "H 5.26 10.07 11.52", "O 9.18 6.34 11.51", "O -0.26 9.21 11.46", "H -3.70 7.31 11.44", "O 1.91 0.10 11.42", "O 10.04 1.30 11.40", "O 5.30 3.10 11.39", "H 4.33 3.01 11.35", "Si 11.64 1.20 11.29", "O 4.51 8.56 11.24", "H 2.12 1.80 11.18", "H -2.23 9.07 11.17", "O 2.48 2.67 10.91", "O -3.17 8.97 10.90", "Si 1.67 3.92 10.29", "Si 5.11 7.40 10.29", "Si -3.82 10.33 10.27", "Si -3.00 5.58 10.26", "Si 6.12 2.39 10.19", "Si 0.63 8.74 10.19", "O -0.76 1.53 9.79", "O 7.39 3.28 9.76", "O 1.83 9.72 9.76", "O 2.82 4.88 9.72", "O 6.51 7.94 9.70", "O -1.74 6.39 9.69", "O 3.82 0.05 9.66", "O 0.57 3.64 9.14", "O -4.91 9.99 9.12", "O 4.14 7.01 9.06", "O 8.83 5.33 9.06", "O -0.38 8.50 8.95", "O 5.18 2.13 8.91", "O 9.61 0.70 8.90", "Si -0.45 2.52 8.56", "Si 7.83 4.20 8.50", "Si 6.92 8.93 8.49", "Si 3.20 5.83 8.48", "Si 2.25 10.63 8.47", "Si -1.38 7.35 8.43", "Si 4.14 1.01 8.40", "O -1.75 3.24 7.93", "O 5.60 9.64 7.89", "O 2.79 1.70 7.86", "O 6.52 4.89 7.86", "O -2.71 8.04 7.85", "O 1.88 6.48 7.84", "O 7.31 0.04 7.83", "O 3.02 9.72 7.36", "O 8.56 3.32 7.36", "O 0.24 1.70 7.35", "O 3.96 4.97 7.34", "O 7.61 8.10 7.30", "O -0.68 6.49 7.26", "O 4.78 0.15 7.19"]}, "beyond_DFT": {"method": "The RPA is exact exchange and the random-phase approximation's correlation on PBEsol's orbitals, in our DFT code, as single points without spin on the r²SCAN+rVV10 structures, and rSE adds renormalised single excitations. The slabs have one shifted k-point, or 2×2 where that needed a large correction, and 10 Å or more of vacuum, and the response a cutoff of 200 eV, with our DFT code's own corrections for the mesh and that cutoff. A 2×2 mesh moved three such energies by at most 2%, and six with large corrections by 1 to 22% (about 0.02 eV at most). 400 eV moved three on Si(100) by about 1%. These values haven't been checked against measurements.", "k_mesh": "1×1", "reaction": "HF(g) → HF(surface, split or whole)", "mean_from_the_starting_surface_eV": {"RPA": -0.64, "RPA+rSE": -0.74}}, "run_times": ["r²SCAN+rVV10 relaxation of the starting surface in our DFT code, with other functionals' single points (147 atoms): 411 s on 16 vCPUs (AMD EPYC).", "r²SCAN+rVV10 relaxations of a gas in our DFT code, with other functionals' single points, 3 runs (2 to 5 atoms): 69 to 1,851 s each on 8 vCPUs (AMD EPYC).", "relaxations with the treatment undone, on the learned potential PET-MAD-S (1.6): 53 s on 16 vCPUs (Intel Xeon).", "HSE06 single points in our DFT code, from r²SCAN+rVV10's states, 2 runs (147 to 159 atoms): 38 to 82 s each on one H200.", "basin hopping on the learned potentials PET-MAD-XS and PET-MAD-S (1.6) (159 atoms): 3,489 s on 32 vCPUs (AMD EPYC).", "basin hopping on the learned potentials PET-MAD-XS and PET-MAD-S (1.6) (159 atoms): 11,162 s on 16 vCPUs (AMD EPYC).", "random changes to structures, with no calculation: 12 s on 4 vCPUs (AMD EPYC).", "relaxations with a learned potential, and not DFT, 2 runs (159 atoms): 2 to 30 s each on one shared H100.", "r²SCAN+rVV10 relaxations of a coverage's candidates in our DFT code, with other functionals' single points (159 atoms): 2,977 s on 16 vCPUs (AMD EPYC).", "r²SCAN+rVV10 relaxations of the surfaces that products leave behind, in our DFT code, with other functionals' single points (154 atoms): 1,840 s on 16 vCPUs (AMD EPYC).", "the RPA on PBEsol's orbitals, in our DFT code, 3 runs (2 to 159 atoms): 10 to 73 s each on one H200."]}